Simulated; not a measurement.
{"formula": "InGeNbO6", "space_group": "P4_2nm", "property": "lattice thermal conductivity", "of": {"temperature_K": 300}, "method": {"name": "the phonons' Boltzmann equation with three-phonon, four-phonon and isotope scattering, and wave-like tunnelling between branches, on forces from r²SCAN", "program": "The DFT code, phono3py 4.13 and FourPhonon 1.3, with our own scripts for the force constants", "known_error": "In our test of r²SCAN near 300 K on 44 crystals that are bonded in three dimensions, it lay typically 13% above single crystals' measured values and 50% above polycrystals', and one in ten was off by a factor of 2."}, "notes": ["The conductivity is a mean over directions, for the perfect lattice as it is at 0 K, whether or not that survives to this temperature.", "The force constants were fitted to the forces in 78 randomly displaced supercells, with Born charges found by perturbation theory with r²SCAN.", "The strongest bonds set the cubic forces' share, which says little of a loosely held atom.", "The carriers' medians are weighted by the heat that each mode carries, and that of the free path needn't be the product of the other two. These medians follow whichever modes still carry the heat, so more scattering can raise them.", "Branches are counted from the lowest at each wavevector.", "The phonons' mesh has 405 wavevectors, and a listed mode's share of the heat is that of all its equivalent wavevectors together. The modes nearest Γ also stand for the longer waves that the mesh misses, so their shares, and those of the lowest frequencies, depend on the mesh.", "Tunnelling between branches is in the conductivity, and is left out of the shares of the heat and of the medians.", "The crystal is taken as perfectly ordered, and any mixing of its elements on one kind of site, as in a solid solution, would usually lower the conductivity, and greatly if their masses differ widely.", "Wavevectors q are in the reciprocal axes of the conventional cell.", "The remaining notes are on the crystal's structure and ground state.", "The gap in r²SCAN is typically 20 to 30% too narrow, by our tests."], "values": {"conductivity_W_per_m_K": 11, "conductivity_by_axis_W_per_m_K": {"a": 11, "b": 11, "c": 11}, "isotopically_pure_conductivity_W_per_m_K": 11, "conductivity_in_100_nm_grains_W_per_m_K": 7.1, "conductivity_by_axis_within_one_100_nm_grain_W_per_m_K": {"a": 7.4, "b": 7.4, "c": 6.5}, "frequency_below_which_heat_is_carried_in_100_nm_grains_cm-1": {"50%": 107, "90%": 245}, "percent_of_heat_by_the_lowest_three_branches_in_100_nm_grains": 49, "lattice_thermal_diffusivity_mm2_per_s": 4.1, "isochoric_heat_capacity_MJ_per_m3_K": 2.74, "heat_carriers": {"median_free_path_nm": 46, "median_speed_km_per_s": 3.5, "median_lifetime_ps": 11, "percent_of_heat_capacity_that_carries_half_the_heat": 0.88}, "frequency_below_which_heat_is_carried_cm-1": {"50%": 79, "90%": 207}, "percent_of_heat_by_frequency_cm-1": {"0 to 50": 21, "50 to 100": 43, "100 to 150": 19, "150 to 200": 6, "200 to 250": 5, "250 to 300": 2, "over 300": 4}, "percent_of_heat_by_branch": {"1": 26, "2": 19, "3": 20, "4": 5, "5": 3, "6": 3, "7 to 54": 24}, "modes_that_carry_the_most_heat": [{"branch": 3, "at": "q = (0, 0, 1/5)", "equivalent_wavevectors": 2, "frequency_cm-1": 62, "speed_km_per_s": 8.4, "lifetime_ps": 49, "percent_of_heat": 5.5}, {"branch": 1, "at": "q = (1/9, 0, 0)", "equivalent_wavevectors": 4, "frequency_cm-1": 29, "speed_km_per_s": 3.6, "lifetime_ps": 98, "percent_of_heat": 4.6}, {"branch": 3, "at": "q = (1/9, 0, 0)", "equivalent_wavevectors": 4, "frequency_cm-1": 53, "speed_km_per_s": 6.5, "lifetime_ps": 29, "percent_of_heat": 4.5}, {"branch": 1, "at": "q = (1/9, 0, 1/5)", "equivalent_wavevectors": 8, "frequency_cm-1": 42, "speed_km_per_s": 3.8, "lifetime_ps": 44, "percent_of_heat": 3.8}, {"branch": 3, "at": "q = (1/9, 0, 1/5)", "equivalent_wavevectors": 8, "frequency_cm-1": 78, "speed_km_per_s": 6.2, "lifetime_ps": 14, "percent_of_heat": 3.3}, {"branch": 2, "at": "q = (1/9, 0, 1/5)", "equivalent_wavevectors": 8, "frequency_cm-1": 51, "speed_km_per_s": 4.8, "lifetime_ps": 21, "percent_of_heat": 2.9}, {"branch": 2, "at": "q = (1/9, 1/9, 1/5)", "equivalent_wavevectors": 8, "frequency_cm-1": 60, "speed_km_per_s": 4.5, "lifetime_ps": 21, "percent_of_heat": 2.4}, {"branch": 2, "at": "q = (1/9, 0, 0)", "equivalent_wavevectors": 4, "frequency_cm-1": 45, "speed_km_per_s": 5.5, "lifetime_ps": 21, "percent_of_heat": 2.4}], "heat_capacity_weighted_anharmonic_linewidth_percent_of_frequency": 1.9, "cubic_forces_at_classical_thermal_displacements_percent_of_harmonic": 13, "four_phonon_percent_of_heat_carrying_phonons_scattering": 4, "tunnelling_percent_of_conductivity": 6}, "structure": {"cell": {"a": 4.687, "c": 9.209}, "sites": [["In", "2a", 0, 0, 0], ["Ge", "2a", 0, 0, 0.3312], ["Nb", "2a", 0, 0, 0.6699], ["O", "4c", 0.1794, 0.1794, 0.4915], ["O", "4c", 0.1988, 0.1988, 0.1831], ["O", "4c", 0.2131, 0.2131, 0.8165]], "relaxed_in": "r²SCAN", "starting_structure": "a calculated one from the Alexandria database"}, "ground_state": {"method": "r²SCAN", "program": "dft", "energy_above_hull_meV_per_atom": 67, "magnetic_order": "none"}, "notes_on_the_results": {"notes": ["The conductivity would be 4% higher without four-phonon scattering, and 1% higher in the relaxation-time approximation.", "Our own correction for the longest sound waves, which phono3py's mesh samples poorly, gives 14% of the conductivity.", "The grains' walls are taken to scatter every phonon. The conductivity in grains includes 0.63 W/(m K) of tunnelling, which was calculated again with the walls' scattering added to the modes' widths. The values by axis within one grain include tunnelling.", "Tunnelling isn't calculated again for the mean values without four-phonon scattering and with one isotope of each element, but is held at 0.63 W/(m K).", "By the fitted force constants, the lowest optical mode at Γ is 87 cm⁻¹, moving the atoms mostly perpendicular to c, with 46% of its kinetic energy on In and 41% on Nb; and the lowest mode of the waves that double the cell, at Z, is 55 cm⁻¹, moving the atoms mostly perpendicular to c, with 31% of its kinetic energy on Nb, 28% on In, 21% on Ge and 19% on O. A mode can be low because its atoms are heavy, so these shares needn't show which atom is held most loosely.", "A separate calculation of its harmonic spectrum, by frozen waves, found no imaginary mode at its own wavevectors."]}, "run_times": {"this_property": ["Drawing of randomly displaced supercells: 3 s on 4 vCPUs (Intel Xeon).", "r²SCAN single point, 22 runs: from 20 s (54 atoms, 2×2×2 k-mesh) to 31 s (72 atoms, 4 k-points) on 4 vCPUs, summing to 10 min.", "r²SCAN single point, 60 runs: from 5 s (54 atoms, 12 k-points) to 33 s (90 atoms, 8 k-points) on 16 vCPUs, summing to 14 min.", "r²SCAN DFPT permittivity and Born charges with their ground state (18 atoms, 64 k-points, further k-points of its own for the field's response): 25 s on 16 vCPUs (Intel Xeon).", "phono3py and FourPhonon, phonon Boltzmann transport with three-phonon scattering and randomly sampled four-phonon processes, after a fit of force constants to given forces (18 atoms, 405 three-phonon q-points): 3.0 min on 16 vCPUs (AMD EPYC).", "Together these used 5.4 vCPU-hours."]}}